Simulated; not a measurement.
{"subject": "InP with Te on 3.7% of the P sites (7.3×10²⁰ cm⁻³)", "series": ["Dopants on 3.7% of the P sites of InP (7.3×10²⁰ cm⁻³)", "Te on P in InP"], "host": {"name": "InP", "space_group": "F-43m", "conventional_vectors_ang": {"a": [5.886, 0.0, 0.0], "b": [0.0, 5.886, 0.0], "c": [0.0, 0.0, 5.886]}, "about": "Its lattice was relaxed beforehand in our DFT code, with r²SCAN+rVV10.", "conduction_edge_at": "Γ", "valence_edge_at": "Γ"}, "cell": {"about": "One neutral dopant in a periodic cell with the undoped lattice, so the dopants form an ordered array, all of them substitutional, with no pairs, clusters or compensating defects. It doesn't show whether so much can be dissolved, or how much of it would be active in a real sample. In particular, one neutral dopant can't form a negative DX centre by taking another's electron.", "formula": "In27P26Te", "nearest_dopants_apart_ang": 12.5, "vectors_ang": [[0.0, 8.829, 8.829], [8.829, 0.0, 8.829], [8.829, 8.829, 0.0]]}, "structure": {"method": "r²SCAN in VASP 6.6.1 (our patched build), on a k-mesh of 3×3×3, through Γ, with our own optimiser. PBEsol first relaxed 6 starts with no symmetry in a cell of 64 atoms: the dopant on its site, with its neighbours moved out or in, with a bond broken in either of two ways, and shaken. r²SCAN then relaxed the lowest few there, each with the symmetry that it nearly had, and the best once more with no symmetry and a bond stretched. The lowest, and up to three others that might be lower at this concentration, were then relaxed in this cell. A form with less symmetry is taken only if it's lower by about 0.03 eV. In r²SCAN, a dopant whose valence differs from the replaced atom's began with a moment, and unless one is given lost it, or was lower without it. A hybrid's own relaxation, which wasn't run, might trap a carrier that this leaves free.", "site": "P site, beside 4 In", "point_group": "-43m", "keeps_the_site's_symmetry": true, "dopant's_move_ang": 0.0, "bonds_ang": ["In 2.830", "In 2.830", "In 2.830", "In 2.830"], "the_replaced_atom's_bonds_ang": ["In 2.549", "In 2.549", "In 2.549", "In 2.549"], "atoms_near_the_dopant_ang": ["Te 0.000 0.000 0.000", "In -1.634 1.634 1.634", "In 1.634 -1.634 1.634", "In -1.634 -1.634 -1.634", "In 1.634 1.634 -1.634", "P 2.968 2.968 0.025", "P -2.968 -2.968 0.025", "P 2.968 0.025 2.968", "P -0.025 -2.968 2.968", "P -2.968 0.025 -2.968", "P -0.025 2.968 -2.968", "P 0.025 2.968 2.968", "P -2.968 -0.025 2.968", "P -2.968 2.968 -0.025", "P 0.025 -2.968 -2.968", "P 2.968 -0.025 -2.968", "P 2.968 -2.968 -0.025"]}, "lattice_strain": {"method": "r²SCAN in VASP 6.6.1 (our patched build): the doped cell's stress, less the undoped cell's and corrected for the plane waves' cutoff and the forces left on its atoms, over the host's stiffness. This is the strain that would free the cell, to first order, averaged over the dopant's orientations. It includes the free carriers' own effect. The bands below are at the undoped lattice, and the gap's further change is the undoped host's under this strain, in r²SCAN.", "known_error": "Against measured lattices, for 17 dopants in Si, Ge, diamond, GaAs, GaSb and two oxides, the median error in the strain over the dopants' density was 0.25 Å³, or 9%, with every sign right, which passed our check. In those oxides, Nb's in SrTiO₃ was 1% too large, and Sn's in In₂O₃ 37% too small. It has no layered host. ", "mean_linear_strain_percent": 0.618, "linear_strain_over_the_dopants'_density_ang3": 8.51, "gap's_further_change_eV": -0.108}, "bands": {"method": "Each method is a self-consistent run in VASP 6.6.1 (our patched build) on the structure above, with a Gaussian smearing of 0.08 eV and no spin–orbit coupling. Our own script unfolds its orbitals by projecting them on the host's Bloch states. A doped cell's band edge is where most of the weight of the host's edge state has gone, so the dopant's own states may lie in the gap beyond it. Where the dopant splits degenerate states, an edge or valley is the mean of those that fold onto one k-point of the cell. Changes are from the same cell with no dopant, and an edge's own shift is against the mean potential at the cores of the host's atoms beyond the dopant's neighbours. A share on an atom is that of the weight within all the atoms' spheres. Carriers count as free where over half of their orbital (or 35%, if that gives a whole number of them) lies on the host's few states nearest the edge, or nearly all on its nearest dozen, and the edge itself holds some. Two filled orbitals that share one such state evenly count as one. The plane waves reach 330 eV, with the PAW files In_d_GW, P_GW and Te_GW. The undoped host's Fermi surface for that many carriers comes from fine k-meshes of its primitive cell, in the same method, at 0 K, and gives the rigid bands' values. The unfolded band's shift and slope at 4 pairs of k-points then give the values with the dopant, and those with the same carriers in a uniform background in its place. Those points lie away from the array's Bragg planes, on HSE06's surface for the nearest of 0.5, 1, 2 or 3 carriers in the cell. An ordered array also slows an orbital just by mixing in the host's states that it folds nearby, as a random alloy wouldn't. So the slope is divided by that which the same mixture of up to 14 of the nearest would have in the rigid bands. The Fermi level and the edges keep the array's repulsion between those states, except among nearly level ones, whose mean is taken. The optical mass is ne²/ε₀ωp², with ωp unscreened, so a measured plasma edge lies lower by about √ε∞. It has no enhancement by phonons. None of these functionals has the carriers' dynamical screening, which narrows a real doped crystal's gap, and only the hybrid has part of their exchange. The absorption edge is the lowest vertical transition that the carriers don't block, whether or not it's allowed, with no excitons or band tails. The band that holds no carriers is taken to shift as its edge does. The array folds host states near the conduction edge onto each other, and the dopant's self-consistent potential mixes them. The scattering potential is the root-mean-square matrix element between those that first become nearly level, about 0.83 eV from the edge and 0.62 Å⁻¹ apart, times the cell's volume. Where a second band is nearly level at the same wavevector, the mean includes the element with it too, which may be zero by symmetry. In the Born approximation the rate of scattering between them goes as its square. It isn't a mobility, and says nothing of scattering between other states. It's left out where the dopant mixes them strongly with further levels.", "known_error": "The masses missed our check against measured plasma energies: for 10 pairs of host and dopant, HSE06's median error was 32%, and the meta-GGAs' 19 to 34%. In HSE06, Mo in In₂O₃ got no mass, and counts as a miss. P in Ge was within 1%, Sn in In₂O₃ about 10% too light, C in GaAs 45% too heavy, and Nb in SrTiO₃ 65% too light. Two labs' masses for Al in ZnO themselves differ by a factor of 1.8. The rise of the absorption edge, or of the Fermi level over the valence edge, missed our check: for 10 donors in oxides and GaN, HSE06's was always above the measured one, by a median of 0.24 eV, or 82%, and the meta-GGAs' by 0.23 to 0.29 eV. It had the right order in 39 of the 41 pairs of one lab's samples that differ by over 0.05 eV. The gap's narrowing by carriers missed our check: for Si in β-Ga₂O₃ and Zn in GaAs, HSE06 gave only about 12% of that inferred from measurements, and the meta-GGAs about 5%. In our tests on F in ZnO and Al in Si, a cutoff of 620 eV with finer grids moved the meta-GGAs' change of gap, Fermi level and mass by at most 1%. For Al in 54 atoms of Si, a finer k-mesh moved HSE06's by 3%, 1% and under 1%. The array's shape matters. For 147 dopants in two shapes of cell, scaled to one concentration, r²SCAN's change of gap differed by a median of 0.012 eV (28% of it), and for one in ten by over 0.04 eV, or more than its own size. Between two shapes of cell, for 120 donors and acceptors in r²SCAN, the dopant's effect on the Fermi level differed by a median of 0.006 eV (2% of its depth), and for one in ten by over 0.04 eV (9%). Its effect on the mass differed by under 4% of the mass for nine in ten. ", "HSE06, a screened hybrid": {"k_mesh": "2×2×2, through Γ", "spin": "It was run without spin.", "outcome": "Each dopant gives 1 free electron to the host's conduction band, or 7.3×10²⁰ cm⁻³.", "undoped_gap_eV": 1.401, "gap_change_eV": -0.014, "conduction_edge": {"shift_eV": -0.064, "weight_kept_percent": 98, "on_the_dopant_percent": 0.9}, "valence_edge": {"shift_eV": -0.05, "weight_kept_percent": 99, "on_the_dopant_percent": 3.4}, "free_electrons": {"with_the_dopant": {"fermi_level_above_the_conduction_edge_eV": 0.995, "fermi_level_above_the_valence_edge_eV": 2.382, "absorption_edge's_rise_eV": 1.063, "optical_mass_in_electron_masses": 0.269, "unscreened_plasma_energy_eV": 1.93}, "undoped_in_a_uniform_background": {"gap_change_eV": -0.043, "fermi_level_above_the_conduction_edge_eV": 1.02, "absorption_edge's_rise_eV": 1.059, "optical_mass_in_electron_masses": 0.269, "unscreened_plasma_energy_eV": 1.93}, "undoped_with_rigid_bands": {"fermi_level_above_the_conduction_edge_eV": 1.006, "absorption_edge's_rise_eV": 1.089, "optical_mass_in_electron_masses": 0.272, "unscreened_plasma_energy_eV": 1.92, "states_at_the_fermi_level_per_eV_cm3": 4.7e+21}}, "band_at_the_fermi_surface": {"slope_over_the_undoped_band's": 1.01, "at_each_pair_of_k_points": [0.98, 1.01, 1.01, 1.01], "with_only_the_seven_nearest_put_down_to_the_array": 1.01, "with_the_array's_own_slowing": 0.97, "weight_kept_percent": 97, "on_the_dopant_percent": 1.7, "mostly_in_its_shell": "s", "on_the_replaced_atom_when_undoped_percent": 1.5}, "scattering_potential_for_electrons_eV_ang3": 34.0}, "r²SCAN, a meta-GGA": {"k_mesh": "6×6×6, through Γ", "spin": "It was run without spin.", "outcome": "Each dopant gives 1 free electron to the host's conduction band, or 7.3×10²⁰ cm⁻³.", "gap_change_eV": 0.017, "conduction_edge": {"shift_eV": -0.032, "weight_kept_percent": 98, "on_the_dopant_percent": 0.8}, "valence_edge": {"shift_eV": -0.049, "weight_kept_percent": 99, "on_the_dopant_percent": 3.3}, "free_electrons": {"with_the_dopant": {"fermi_level_above_the_conduction_edge_eV": 0.921, "fermi_level_above_the_valence_edge_eV": 2.014, "absorption_edge's_rise_eV": 1.012, "optical_mass_in_electron_masses": 0.273, "unscreened_plasma_energy_eV": 1.91}, "undoped_in_a_uniform_background": {"gap_change_eV": -0.011, "fermi_level_above_the_conduction_edge_eV": 0.945, "absorption_edge's_rise_eV": 1.008, "optical_mass_in_electron_masses": 0.274, "unscreened_plasma_energy_eV": 1.91}, "undoped_with_rigid_bands": {"fermi_level_above_the_conduction_edge_eV": 0.949, "absorption_edge's_rise_eV": 1.023, "optical_mass_in_electron_masses": 0.275, "unscreened_plasma_energy_eV": 1.91, "states_at_the_fermi_level_per_eV_cm3": 4.5e+21}, "rigid_bands'_change_with_spin_orbit_coupling": {"fermi_level's_depth_eV": -0.002, "optical_mass_percent": 1}}, "band_at_the_fermi_surface": {"slope_over_the_undoped_band's": 1.0, "at_each_pair_of_k_points": [0.98, 1.01, 1.01, 1.01], "with_only_the_seven_nearest_put_down_to_the_array": 1.0, "with_the_array's_own_slowing": 0.96, "weight_kept_percent": 97, "on_the_dopant_percent": 1.5, "mostly_in_its_shell": "s", "on_the_replaced_atom_when_undoped_percent": 1.4}, "scattering_potential_for_electrons_eV_ang3": 32.0}, "TASK, a meta-GGA made for band gaps": {"k_mesh": "6×6×6, through Γ", "spin": "It was run without spin.", "outcome": "Each dopant gives 1 free electron to the host's conduction band, or 7.3×10²⁰ cm⁻³.", "gap_change_eV": -0.003, "conduction_edge": {"shift_eV": -0.051, "weight_kept_percent": 97, "on_the_dopant_percent": 0.8}, "valence_edge": {"shift_eV": -0.048, "weight_kept_percent": 99, "on_the_dopant_percent": 3.1}, "free_electrons": {"with_the_dopant": {"fermi_level_above_the_conduction_edge_eV": 0.74, "fermi_level_above_the_valence_edge_eV": 2.551, "absorption_edge's_rise_eV": 0.808, "optical_mass_in_electron_masses": 0.285, "unscreened_plasma_energy_eV": 1.87}, "undoped_in_a_uniform_background": {"gap_change_eV": -0.026, "fermi_level_above_the_conduction_edge_eV": 0.76, "absorption_edge's_rise_eV": 0.806, "optical_mass_in_electron_masses": 0.286, "unscreened_plasma_energy_eV": 1.87}, "undoped_with_rigid_bands": {"fermi_level_above_the_conduction_edge_eV": 0.762, "absorption_edge's_rise_eV": 0.834, "optical_mass_in_electron_masses": 0.288, "unscreened_plasma_energy_eV": 1.87, "states_at_the_fermi_level_per_eV_cm3": 4.3e+21}}, "band_at_the_fermi_surface": {"slope_over_the_undoped_band's": 1.01, "at_each_pair_of_k_points": [0.99, 1.01, 1.01, 1.02], "with_only_the_seven_nearest_put_down_to_the_array": 1.0, "with_the_array's_own_slowing": 0.97, "weight_kept_percent": 98, "on_the_dopant_percent": 1.5, "mostly_in_its_shell": "s", "on_the_replaced_atom_when_undoped_percent": 1.6}, "scattering_potential_for_electrons_eV_ang3": 35.0}, "LAK, a meta-GGA made for gaps and bonding": {"k_mesh": "6×6×6, through Γ", "spin": "It was run without spin.", "outcome": "Each dopant gives 1 free electron to the host's conduction band, or 7.3×10²⁰ cm⁻³.", "gap_change_eV": 0.014, "conduction_edge": {"shift_eV": -0.033, "weight_kept_percent": 98, "on_the_dopant_percent": 0.9}, "valence_edge": {"shift_eV": -0.047, "weight_kept_percent": 99, "on_the_dopant_percent": 3.2}, "free_electrons": {"with_the_dopant": {"fermi_level_above_the_conduction_edge_eV": 0.811, "fermi_level_above_the_valence_edge_eV": 2.424, "absorption_edge's_rise_eV": 0.896, "optical_mass_in_electron_masses": 0.298, "unscreened_plasma_energy_eV": 1.83}, "undoped_in_a_uniform_background": {"gap_change_eV": -0.006, "fermi_level_above_the_conduction_edge_eV": 0.838, "absorption_edge's_rise_eV": 0.904, "optical_mass_in_electron_masses": 0.3, "unscreened_plasma_energy_eV": 1.83}, "undoped_with_rigid_bands": {"fermi_level_above_the_conduction_edge_eV": 0.84, "absorption_edge's_rise_eV": 0.911, "optical_mass_in_electron_masses": 0.3, "unscreened_plasma_energy_eV": 1.83, "states_at_the_fermi_level_per_eV_cm3": 5.9e+21}}, "band_at_the_fermi_surface": {"slope_over_the_undoped_band's": 1.01, "at_each_pair_of_k_points": [0.97, 1.01, 1.01, 1.02], "with_only_the_seven_nearest_put_down_to_the_array": 1.0, "with_the_array's_own_slowing": 0.93, "weight_kept_percent": 97, "on_the_dopant_percent": 1.8, "mostly_in_its_shell": "s", "on_the_replaced_atom_when_undoped_percent": 1.4}, "scattering_potential_for_electrons_eV_ang3": 32.0}, "agreement": "The methods agree on the number of free carriers. At the undoped lattice the gap narrows in HSE06, and widens in r²SCAN and LAK, and changes by no more than 0.01 eV in TASK. Against the rigid bands', the optical mass changes by no more than 8% in HSE06, r²SCAN, TASK and LAK."}, "run_times": ["PBEsol relaxation of a doped cell in VASP, 6 runs (64 atoms): 222 to 361 s each on 8 vCPUs (AMD EPYC, Intel Xeon).", "r²SCAN relaxation of a doped cell in VASP, 3 runs (64 atoms): 860 to 2,731 s each on 32 vCPUs (AMD EPYC, Intel Xeon).", "r²SCAN relaxation of a doped cell in VASP (54 atoms): 667 s on 16 vCPUs (AMD EPYC).", "r²SCAN bands of the doped cell in VASP (54 atoms): 1,263 s on 32 vCPUs (AMD EPYC).", "r²SCAN stress of the doped cell in VASP (54 atoms): 1,787 s on 32 vCPUs (AMD EPYC).", "r²SCAN stress of the undoped cell in VASP (54 atoms): 1,468 s on 32 vCPUs (Intel Xeon).", "r²SCAN bands of the undoped cell in VASP (54 atoms): 1,043 s on 32 vCPUs (Intel Xeon).", "r²SCAN bands of the undoped cell with carriers in a uniform background in VASP (54 atoms): 1,734 s on 32 vCPUs (Intel Xeon).", "TASK bands of the doped cell in VASP (54 atoms): 1,074 s on 32 vCPUs (AMD EPYC).", "TASK bands of the undoped cell in VASP (54 atoms): 1,273 s on 32 vCPUs (AMD EPYC).", "TASK bands of the undoped cell with carriers in a uniform background in VASP (54 atoms): 776 s on 32 vCPUs (AMD EPYC).", "LAK bands of the doped cell in VASP (54 atoms): 1,183 s on 32 vCPUs (AMD EPYC).", "LAK bands of the undoped cell in VASP (54 atoms): 1,589 s on 32 vCPUs (AMD EPYC).", "LAK bands of the undoped cell with carriers in a uniform background in VASP (54 atoms): 1,309 s on 32 vCPUs (AMD EPYC).", "HSE06 bands of the doped cell in VASP (54 atoms): 5,574 s on 32 vCPUs (Intel Xeon).", "HSE06 bands of the undoped cell in VASP (54 atoms): 6,890 s on 32 vCPUs (AMD EPYC).", "HSE06 bands of the undoped cell with carriers in a uniform background in VASP (54 atoms): 5,776 s on 32 vCPUs (AMD EPYC)."]}